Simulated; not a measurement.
{"film": "amorphous In–Ga–Zn oxide (In:Ga:Zn = 10:1:1)", "defect": "one added H", "method": "Plane-wave PAW DFT in VASP 6.6.1, with the potentials In_d, Ga_d_GW, Zn, O and H, at 450 eV, in a periodic amorphous cell of about 72 metal atoms, made self-consistent at the one k-point (¼, ¼, ¼). Each run begins with a rough one in PBEsol, which in a charged cell gives a BRMIX warning, as it starts from neutral atoms. Every run is a single point at a structure that r²SCAN relaxed in our DFT code, in a cell that a learned potential had quenched. A defect's structure is a minimum from a search about one site. It needn't be the lowest there, nor its charge the stable one. The cell has one defect for about 100 O, and a uniform background cancels any charge. Its O are matched to the perfect film's by the least movement, which also names any vacant site, and a distance from the defect is from the nearest of that site and its H. r²SCAN and LAK are meta-GGAs, and HSE06 is a screened hybrid. A shift is a core electron's binding energy, as XPS sees it, less its element's mean in the perfect cell. An initial-state shift has no hole, and is that of the depth of r²SCAN's 1s level, for the metals too. A shift with the hole comes from the cost in total energy of taking an electron from one atom's O 1s, In 3d, Ga 2p or Zn 2p shell and out of the cell, while the valence electrons relax, without spin, and the atoms and the other core electrons are held. That cost less the 1s level's depth is set against its mean over eight O, or two atoms of that metal, drawn at random from the perfect cell, and the difference is added to the initial-state shift. A defect's cell is aligned with the perfect one on the levels of the half of the atoms that lie furthest from the defect. The atoms described are any hydroxyl's O, the nearest metal to any H on metal and, where electrons are trapped, the nearby metal or pair of metals whose spheres gain most s electrons in r²SCAN. Beside an H, those must also match the metals that hold the electrons in our DFT code. If that leaves no O or no metal, the most changed one is added, which is that within 4 Å whose 1s level the defect moves most, up or down. In, Ga and Zn count as bonded to O within 2.65, 2.35 and 2.5 Å, and to H within 2.45, 2.2 and 2.25, and H to O within 1.3.", "film's_making": "The film is modelled by 7 cubic, periodic and stoichiometric cells of 177 atoms, with no surface and no hydrogen of their own. A learned potential cooled each from a melt, at 30 K/ps from 1,900 to 700 K, at no pressure. Most compositions were cooled more slowly, but those like this one then tend to crystallise. 1 more of this film's cells was dropped for beginning to crystallise. r²SCAN relaxed the cells to zero pressure, though a cube keeps a shear stress of about 1 GPa, and aged them: it put a vacancy (neutral, and +2) or a proton at each O, or a hydride beside each metal atom, relaxed, undid that and relaxed again, and kept any form that was over 0.04 eV lower with no O–O or metal–metal bond. A wider search can still find lower ones. A sputtered or ALD film isn't made so, and its structure may differ.", "known_errors": "An initial-state shift can have the wrong sign beside a defect: in our first 450 or so defects, r²SCAN's hole added 0.4 to 1.0 eV at a hydroxyl, and took 0.3 to 1.0 eV from a metal with trapped electrons, 0.2 ± 0.1 from a hydride's metal and 0.1 ± 0.2 from an O beside a vacancy. Beside a charged defect that was alone, with no free carriers, the shifts would be roughly 0.2 eV higher for each positive charge and lower for each negative one, which can be 100% of them, and that isn't added. The few drawn atoms leave the zero of the shifts with a hole unsure by about 0.04 eV, or 8% of a shift of 0.5 eV. In five defects' cells, a cutoff of 600 eV or four k-points moved r²SCAN's shifts by at most 0.01 eV, or 2% of their mean size. Between gases, such shifts were within about 5% of those of PySCF with all electrons, though each metal had only two or three gases. No larger cell was tried, and no second code has repeated a film.", "lab_check": "Against hydroxyls' measured O 1s shifts in eight crystalline hydroxides and oxyhydroxides, r²SCAN's were 14% (0.16 eV) off on average, mostly too small, which passes our bar of 25%. LAK's and HSE06's were 12% off. In amorphous InGaZnO₄, ZnGa₂O₄ and ZnAl₂O₄, seven separations of O 1s from a metal's line, less the same in that metal's own oxide, were 92% (0.23 eV) off in r²SCAN, which misses that bar, though the sources themselves scatter by 0.1 to 0.3 eV. The shifts of metal–metal bonds in GaSe and InSe had the right sign and were 33% too small, but are too few for a test. No shift at a vacancy or a hydride was checked.", "series": "XPS shifts: added H atoms in amorphous In–Ga–Zn oxide (In:Ga:Zn = 10:1:1)", "cell": {"name": "cell 7, site 153", "atoms_with_no_defect": "In60 Ga6 Zn6 O105", "side_Å": 13.43, "film's_density_g/cm³": 6.57}, "charge": "−1", "hydrogen_is": "H on metal", "atoms_within_4_Å_of_the_defect_or_described_below,_by_their_numbers_in_this_cell,_xyz_in_Å": "H 177: 0.00 0.00 0.00; In 29: -0.58 -1.70 0.32; Zn 69: 1.82 0.62 -0.98; O 100: 0.01 -1.94 -1.74; O 171: 2.52 -0.16 0.79; O 93: -0.26 0.02 2.70; In 19: -0.38 2.74 -0.11; O 115: 0.65 1.94 -1.87; O 101: -2.02 1.76 -0.84; O 176: 1.07 2.53 1.45; O 156: -2.49 -1.36 1.33; In 36: -1.20 1.18 -2.69; O 76: 0.78 -2.48 1.87; In 13: 1.79 0.88 2.55; O 153: 2.64 -0.80 -2.03; Ga 64: 1.79 -2.38 -1.98; In 35: -2.29 0.24 2.84; O 172: -2.10 -0.59 -3.08; Zn 66: -3.71 1.37 -0.09; In 43: 2.90 -2.07 1.73; O 110: -0.89 -3.86 0.20", "about_this_form": ["A wider search in r²SCAN has since found a lower form at this site and charge.", "This form came from a search for H on metal, which usually isn't the lowest at this charge: in r²SCAN a hydroxyl beside a metal–metal bond is often lower.", "The film doesn't go back once this defect is undone, so its changes include a lasting rearrangement."], "atoms": [{"line": "O 1s of atom 93", "is": "the most changed O within 4 Å", "neighbours_(and_how_many_O_each_metal_has)": "In at 2.05 Å (5 O), In at 2.15 Å (6 O), In at 2.22 Å (6 O)", "from_the_defect_Å": 2.71, "in_the_perfect_film": "In at 2.11 Å (5 O), In at 2.30 Å (6 O), In at 2.31 Å (5 O), In at 2.35 Å (6 O)", "moved_from_there_Å": 0.38, "initial-state_shift_in_r²SCAN_eV": -0.56, "of_which_the_change_from_the_perfect_film_eV": -0.68, "shift_with_the_hole_eV": {"r²SCAN": -0.66, "LAK": -0.66, "HSE06": -0.68}}, {"line": "In 3d of atom 29", "is": "the nearest metal to an H on metal", "neighbours": "O at 2.16, 2.19, 2.19 and 2.20 Å; H at 1.82 Å; nearest metal Ga at 3.37 Å", "from_the_defect_Å": 1.82, "in_the_perfect_film": "O at 2.07, 2.15, 2.17, 2.21 and 2.31 Å; nearest metal Zn at 3.35 Å", "moved_from_there_Å": 0.34, "initial-state_shift_in_r²SCAN_eV": 0.28, "of_which_the_change_from_the_perfect_film_eV": -0.15, "shift_with_the_hole_eV": {"r²SCAN": 0.08, "LAK": 0.07, "HSE06": 0.06}}], "other_atoms_within_4_Å": {"columns": "the atom (and its neighbours), its distance from the defect in Å, its initial-state shift in r²SCAN, and the change in that from the perfect film, in eV", "rows": ["Zn 69 (4 O and 1 H, was 4 O) 2.16 -0.24 0.20", "O 100 (In2Ga) 2.61 -0.47 -0.36", "O 171 (In3Zn) 2.64 0.10 -0.24", "In 19 (5 O) 2.76 0.19 0.01", "O 115 (In3Zn) 2.77 0.07 0.00", "O 101 (In2Zn) 2.80 -0.18 -0.17", "O 176 (In4) 3.11 0.55 0.01", "O 156 (In3Zn) 3.13 0.29 -0.13", "In 36 (5 O) 3.17 -0.58 -0.04", "O 76 (In4) 3.20 0.32 -0.07", "In 13 (6 O) 3.24 -0.11 -0.09", "O 153 (InGaZn) 3.42 -0.60 0.05", "Ga 64 (4 O, was 5 O) 3.58 -0.63 -0.25", "In 35 (5 O) 3.65 0.39 -0.15", "O 172 (In3) 3.77 -0.45 -0.31", "Zn 66 (4 O) 3.96 -0.34 -0.04", "In 43 (6 O) 3.96 0.83 0.12", "O 110 (In4) 3.97 -0.22 -0.09"]}, "initial-state_shifts_in_r²SCAN_of_the_cell's_105_O": {"mean_change_from_the_perfect_film_of_the_11_within_4_Å_eV": -0.18, "greatest_eV": {"here": 0.93, "at_the_same_sites_in_the_perfect_film": 0.99}, "number_over_+0.8_eV": {"here": 1, "at_the_same_sites_in_the_perfect_film": 1}}, "rough_addition_to_the_shifts_beside_the_defect_if_it_were_alone,_with_no_background_or_free_carriers,_as_a_point_charge_in_the_film's_calculated_static_permittivity_eV": -0.17, "mean_seconds_for_one_hole_on_16_vCPUs,_with_the_last_two_starting_from_r²SCAN's_orbitals": {"the start in PBEsol": 233, "r²SCAN": 364, "LAK": 436, "HSE06": 2764}, "run_times": ["r²SCAN ground state, with core levels and field gradients, in VASP, 2 runs (177 to 178 atoms): 959 to 1,056 s each on 16 vCPUs (AMD EPYC).", "single points with a core hole in r²SCAN, then LAK, then HSE06, in VASP, 2 runs (178 atoms): 3,324 to 4,276 s each on 16 vCPUs (AMD EPYC).", "LAK ground state, with core levels and field gradients, in VASP (178 atoms): 962 s on 16 vCPUs (AMD EPYC).", "HSE06 ground state, with core levels and field gradients, in VASP (178 atoms): 3,407 s on 16 vCPUs (AMD EPYC)."]}